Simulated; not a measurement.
{"formula": "La2Pt2GeAs", "space_group": "P-6m2", "property": "electric field gradients and quadrupole couplings", "method": {"name": "r²SCAN", "program": "dft", "known_error": "In our tests on 74 crystals, 83 quadrupole couplings of various elements lay typically 10% from the measured ones, and within 25% four times in five, though small ones can be far off."}, "notes": ["The gradients are for atoms at rest. Vzz is the tensor's principal value of largest size. A coupling is the size of eQVzz/h, for the isotope's tabulated quadrupole moment Q (Stone, IAEA, INDC(NDS)-0833, 2021). A site's number counts its element's sites in the structure's order.", "Spin–orbit coupling is left out, which can move the gradients at and beside Pt. In our tests it moved some heavy elements' by next to nothing, and Bi's in Bi₂Se₃ by over half."], "caution": "Some of these results are doubtful; see the notes after them.", "values": {"sites": {"La": {"Vzz_1e21_V_per_m2": -3.41, "asymmetry": 0.0, "isotope": "139La", "quadrupole_coupling_size_MHz": 17.0, "highest_NQR_line_MHz": 3.64}, "Pt1": {"Vzz_1e21_V_per_m2": null}, "Pt2": {"Vzz_1e21_V_per_m2": null}, "Ge": {"Vzz_1e21_V_per_m2": null}, "As": {"Vzz_1e21_V_per_m2": -14.0, "asymmetry": 0.0, "Vzz_axis": "along c", "isotope": "75As", "quadrupole_coupling_size_MHz": 106, "highest_NQR_line_MHz": 52.8}}}, "structure": {"cell": {"a": 4.35, "c": 8.347}, "sites": [["La", "2g", 0, 0, 0.249], ["Pt", "1c", "1/3", "2/3", 0], ["Pt", "1f", "2/3", "1/3", 0.5], ["Ge", "1d", "1/3", "2/3", 0.5], ["As", "1e", "2/3", "1/3", 0]], "relaxed_in": "r²SCAN", "starting_structure": "a calculated one from the Open Quantum Materials Database"}, "ground_state": {"method": "r²SCAN", "program": "dft", "energy_above_hull_meV_per_atom": 15, "magnetic_order": "none"}, "notes_on_the_results": {"notes": ["In 10²¹ V/m², Vzz comes out as +33.7 (asymmetry 0.00) at Pt1 and +34.6 (asymmetry 0.00) at Pt2. That isn't given as a value, since it's what is left of large parts that cancel, on which our codes have disagreed.", "In 10²¹ V/m², Vzz comes out as +0.06 (asymmetry 0.00) at Ge. That isn't given as a value, since it changes much with the k-points.", "By Löwdin's projections, As's p orbital along the axis of Vzz holds 1.42 electrons, and the two across it 1.21 each on average. These counts move charge from anions to cations, so they compare only between sites with like neighbours, and to about 0.03 electron. In our tests such counts followed large changes of a gradient, but not always those of about 10%.", "At La, a coarser mesh of k-points may change the gradient by up to a quarter, or by 0.04 × 10²¹ V/m² where it is small."]}, "run_times": {"this_property": ["r²SCAN single point with electric field gradients (6 atoms, 3,610 k-points): 19 s on 16 vCPUs (AMD EPYC).", "r²SCAN single point with electric field gradients (6 atoms, 1,800 k-points): 32 s on 4 vCPUs (AMD EPYC).", "r²SCAN single point (6 atoms, 864 k-points): 29 s on 4 vCPUs (AMD EPYC).", "Together these used 9.1 vCPU-minutes."]}}